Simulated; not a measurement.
{"formula": "La8SnGe5", "space_group": "I-4", "property": "Bader charges", "method": {"name": "r²SCAN, with Bader's analysis of the density", "program": "our DFT code", "known_error": "In our tests on over 100 crystals, our DFT code's and VASP's mean charges of an element differed by 0.01 e in the median, and by about 0.3 e at most, in perchlorates, where our DFT code's match a calculation with all the electrons."}, "notes": ["A Bader charge is not an oxidation state: in a salt it's usually smaller, and in an alloy it also counts how the atoms share the space.", "Our own script averages the atoms' charges, and gives any maximum of the density on a bond between two like atoms of a non-metal or metalloid to those atoms.", "Electrons between the atoms, as in an electride, count as an atom's unless the density has a maximum there.", "The values leave out spin–orbit coupling."], "caution": "The crystal's structure or ground state is in some doubt; see the notes after the results.", "structure": {"cell": {"a": 9.48, "c": 9.468}, "sites": [["La", "8g", 0.0648, 0.1869, 0.3121], ["La", "8g", 0.0676, 0.3241, 0.9382], ["Sn", "2a", 0, 0, 0], ["Ge", "2c", 0, 0.5, 0.25], ["Ge", "8g", 0.1252, 0.2505, 0.6258]], "relaxed_in": "r²SCAN", "starting_structure": "a calculated one from the Alexandria database"}, "values": {"mean_charges_e": {"La": 1.4, "Sn": -1.79, "Ge": -1.88}, "mean_basin_volumes_Å3": {"La": 25.3, "Sn": 41.4, "Ge": 36.4}}, "ground_state": {"method": "r²SCAN", "program": "our DFT code", "energy_above_hull_meV_per_atom": 10, "magnetic_order": "none"}, "notes_on_the_results": {"notes": ["The remaining notes are on the crystal's structure and ground state.", "The ground state's bands, in r²SCAN, touch or overlap only slightly, and that functional can close a real gap."]}, "run_times": {"this_property": ["Our DFT code, r²SCAN single point with Bader charges (14 atoms, 6×6×6 k-mesh): 23 s on 16 vCPUs (AMD EPYC)."]}}